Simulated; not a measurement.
{"formula": "CrF5", "space_group": "C2/c", "property": "a calculation that gave no result", "of": {"calculation": "magnetocrystalline anisotropy", "settings": {"functional": "r2SCAN", "self-consistent": false}}, "method": {"name": "magnetocrystalline anisotropy, for the crystal as relaxed in r²SCAN+U+rVV10 (U = 1 eV on Cr)", "program": "dft"}, "notes": ["The remaining notes are on the crystal's structure and ground state.", "In our tests on five chlorides and bromides, the gap in r²SCAN with a U was up to 1.5 eV too narrow. We have tested no fluoride, whose gap may be several eV too narrow.", "r²SCAN+U+rVV10 can choose the wrong magnetic order, or give one to a crystal that really has none."], "caution": "The crystal's structure or ground state is in some doubt; see the notes after the results.", "structure": {"cell": {"a": 4.994, "b": 8.975, "c": 6.844, "beta": 109.12}, "sites": [["Cr", "4c", 0.25, 0.25, 0], ["F", "4e", 0, 0.6723, 0.25], ["F", "8f", 0.0254, 0.1551, 0.4561], ["F", "8f", 0.1781, 0.4, 0.1317]], "relaxed_in": "r²SCAN+U+rVV10 (U = 1 eV on Cr)", "starting_structure": "a calculated one from the Materials Project"}, "ground_state": {"method": "r²SCAN+U+rVV10", "program": "dft", "energy_above_hull_meV_per_atom": 57, "magnetic_order": "ferromagnetic", "kind_of_order_is_decided_in_this_method": false}, "notes_on_the_results": {"notes": ["The anisotropy is not settled, since the spins' response to spin–orbit coupling comes out unstable. An unstable response may be the method's fault, or the calculated collinear order may be no minimum.", "The remaining notes are on the crystal's structure and ground state.", "The crystal's relaxation began in space group P2_1/c with 24 atoms in the primitive cell, and ended within 0.03 Å of the higher symmetry of space group C2/c.", "The crystal lies 57 meV per atom above another structure of this formula, one from the Materials Project in space group Pbcm.", "The magnetic order is undecided, since the lowest states are too close to rank with confidence.", "The gap depends on the order: in r²SCAN+U+rVV10 and on the same k-points, another state, with opposed spins and no net moment, has a gap that is 0.08 eV wider."]}, "run_times": {"this_calculation": ["r²SCAN single point with force-theorem magnetic anisotropy, stopped by an error, 3 runs (24 atoms, 48 k-points, spin-polarised): 40 to 92 s each on 16 vCPUs (Intel Xeon), summing to 3.1 min."]}}